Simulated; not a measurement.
{"formula": "Na2YNpTe4", "space_group": "P2/m", "property": "magnetic ground state among collinear orders", "method": {"name": "r²SCAN+rVV10", "program": "dft", "known_error": "On compounds of Ce, Yb and the actinides in our tests, it told rightly whether a magnet has a net moment or is an antiferromagnet in 29 of 41, and gave moments to 30 of 43 that have no magnetic order."}, "notes": ["The moments are spins alone, and a site's is that within a sphere whose radius is about 0.4 of its atom's shortest bond.", "The values with spin–orbit coupling rest on a further run, with no atom moved and the spins started along c. All the others leave it out. A small change in an actinide's spin doesn't show that the coupling matters little.", "A partly filled 5f shell has several states in r²SCAN, and a calculation can end in one that is up to 0.1 eV per atom above the lowest, with another gap and another ranking of the magnetic orders.", "The moments on neptunium are the spins alone, without the orbital moment, which opposes the spin and is usually as large or larger. The real moments on neptunium, and their order, may be quite different, or they may vanish.", "The ground state's two gaps alone don't show whether spin–orbit coupling has inverted the bands.", "With moments on an open 5f shell, the gap in r²SCAN+rVV10 was typically one to two thirds of HSE06's in our tests, both without spin–orbit coupling, which may narrow them.", "With spin–orbit coupling a gap in r²SCAN+rVV10 is usually too narrow, unless the bands are inverted, so it needn't be nearer the real one than the gap without."], "caution": "Some of these results are doubtful; see the notes after them.", "values": {"magnetic_order": "antiferromagnetic", "kind_of_order_is_decided_in_this_method": false, "net_moment_μB_per_formula_unit": 0.0, "site_moments_μB": {"Np": [3.84, -3.84]}, "with_spin_orbit": {"sizes_of_spin_moments_μB": {"Np": 3.68}}, "without_it_on_the_same_k_points": {"sizes_of_spin_moments_μB": {"Np": 3.84}}, "list_of_orders_from_another_structure_or_filling": [{"order": "the ground state's order (spins opposed in all of the Np–Np pairs at 4.46 Å, all at 7.73 Å and all at 7.84 Å)", "energy_meV_per_magnetic_atom": -202}, {"order": "spins opposed in none of the Np–Np pairs at 4.46 Å, none at 7.73 Å and all at 7.84 Å", "energy_meV_per_magnetic_atom": -13.5}, {"order": "spins opposed in all of the Np–Np pairs at 4.46 Å, none at 7.73 Å and all at 7.84 Å", "energy_meV_per_magnetic_atom": -12.6}, {"order": "spins opposed in all of the Np–Np pairs at 4.46 Å, none at 7.73 Å and none at 7.84 Å", "energy_meV_per_magnetic_atom": -12.3}, {"order": "parallel spins", "energy_meV_per_magnetic_atom": 0}]}, "structure": {"cell": {"a": 7.741, "b": 4.455, "c": 7.846, "beta": 109.06}, "sites": [["Na", "1a", 0, 0, 0], ["Na", "1e", 0.5, 0.5, 0], ["Y", "1f", 0, 0.5, 0.5], ["Np", "1g", 0.5, 0, 0.5], ["Te", "2m", 0.2401, 0, 0.7368], ["Te", "2n", 0.2469, 0.5, 0.2596]], "relaxed_in": "r²SCAN+rVV10", "starting_structure": "a calculated one from the Alexandria database"}, "ground_state": {"method": "r²SCAN+rVV10", "program": "dft", "energy_above_hull_meV_per_atom": 2}, "notes_on_the_results": {"notes": ["By their coarse meshes of k-points, the list's energies can be several meV off.", "The runs in the list of orders had another structure, spin state or filling of the orbitals than the ground state, so their energies don't measure the coupling of its spins.", "Spins are opposed in all of the Np–Np pairs at 4.46 Å. The spins form alternating (1 1 −1) layers, 3.6 Å apart.", "This is the lowest state found from eight collinear starts. The list's distances and energies, per Np, are from rougher runs with fewer k-points, on the structure relaxed from parallel spins. With the two compared states relaxed and with the full k-points, this state lies 201 meV per Np below parallel spins. The list leaves out further states, from −1.0 up.", "Its orders lie further apart than couplings of spins could put them, mostly by their fillings of the 5f orbitals, so the order is in doubt."]}}